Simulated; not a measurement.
{"material": "amorphous SiO₂/largely crystalline HfO₂ with an oxide layer of 75% W and 25% Yb", "family": "dipole layers between amorphous silica and largely crystalline hafnia", "design": {"dopant": "W", "codopant": "Yb", "share": 25}, "added_cations_1e14_per_cm2": {"W": 5.44, "Yb": 1.81}, "method": "Learned potentials made this structure. NEP89 quenched the two films, and PET-MAD relaxed them, and then, with every mass set to 25 u, melted the middle of the stack at 5000 K, held it at 3200 K for 4.5 ps, cooled it to 1400 K in 9 ps and then to 100 K, and relaxed it. r²SCAN in VASP at 420 eV (PAW, Γ point, dipole correction) then relaxed it for up to 12 steps, towards 0.12 eV/Å. Atoms tagged 0 stayed where the potentials put them, and those tagged 2 moved as one body. A threshold shift is the vacuum step of a blank, which is the same stack with a layer of HfO₂, less this stack's. The learned potential is poor for open 4f shells, so it melted Lu in place of Yb, and only the DFT relaxation tells the two apart. There Yb is trivalent, with its 4f electrons held in the core, so their levels are left out of the gap. Our DFT code has no PAW file of Eu, Gd or Yb with 4f in the core, so VASP calculated these cells. The undoped ones are our DFT code's.", "check_against_measurements": "This method missed its check: for six elements, differences between mean shifts were 0.32 V off, where 0.25 was allowed and predicting no change gives 0.44. That supports a large change's direction, and not its size. The other quantities are unchecked. No measured shift was compared for W. No measured shift was compared for Yb.", "limits": "There is no silicon channel, gate metal or fixed charge, and the layer was put at the interface by hand. The potentials have no explicit long-range electrostatics. PET-MAD's energies favour large dipoles more than r²SCAN's do, so it probably exaggerates differences between layers. The slab's free faces can set its gap. The melt's height is fixed by an assumed volume for each oxide, which the added thickness mostly repeats.", "note": "This is one small glass. Its step scatters from glass to glass by 0.6 to 1.2 V, depending on the layer, so only the mean of many is a prediction. A state's shares are of its weight inside VASP's PAW spheres, and another division would give other shares.", "zero_of_the_shifts": "The blank only adds HfO₂ to HfO₂, which should shift nothing, yet its vacuum step lies 0.26 ± 0.05 V from that of the stack with no layer, for an unknown cause. So the zero of these shifts is unsure by about that much, and those from the blank were mostly more negative than the measured ones. This layer's mean shift is negative from the blank and positive from the stack with no layer, so the calculation doesn't show which way it moves a threshold.", "threshold_shift_of_all_cells_V": {"mean": -0.183, "standard_error": 0.09, "cells": 126, "mean_from_the_stack_with_no_layer": 0.083}, "r2SCAN": {"vacuum_step_hafnia_less_silica_eV": -2.305, "slab_gap_eV": 2.574, "highest_filled_state_shares": {"O": 0.95, "Si": 0.0, "Hf": 0.0, "W": 0.0, "Yb": 0.04}, "lowest_empty_state_shares": {"O": 0.23, "Si": 0.0, "Hf": 0.09, "W": 0.68, "Yb": 0.0}, "threshold_shift_V": 0.679, "largest_force_left_eV_per_angstrom": 0.418, "dopants": {"W": {"effective_coordination_number": 4.49, "oxygen_bond_angstrom": 1.841, "share_of_its_oxygens_on_Si": 0.22, "share_of_its_oxygens_on_Hf": 0.56}, "Yb": {"effective_coordination_number": 4.04, "oxygen_bond_angstrom": 2.149, "share_of_its_oxygens_on_Si": 0.44, "share_of_its_oxygens_on_Hf": 0.22}}, "Si_O_Si_bridges": 42, "oxygens_on_one_Si": 12, "O_O_bonds": 0}, "structure_from_the_learned_potentials": {"cell_angstrom": [10.5, 10.5, 30.0], "elements": "O Si O O O O O O O O O O O Si Si Si O O Si Si O O O O Si Si O Si Si O Si O Si O O O O Si O Si Si O O O Si O O O O O Si O O O O O O O Si O Si O Si O O Si Si Si Si O O O O Hf O O O Hf O O O Hf O O Hf O O Hf Hf O O Hf O O O O Hf O O O O Hf Hf O Hf O Hf Hf O Hf O O O Hf O O Hf O O Hf O O O Hf Hf O Hf O O O O Hf Hf O O Hf O O O O O Hf O O O O W O Yb O W O O O O O O O Yb O O O W O O O W O O O O W W", "tags": "10011000111011110011001000001110011011000111110101101001111000011100110012112122211122112221111112212122222121121222112122112111221221122111222111111111111111111111111111111", "positions_angstrom": [[0.224, 4.477, 15.241], [8.002, 7.991, 5.899], [7.133, 3.147, 7.27], [7.92, 6.62, 9.372], [1.394, 5.704, 10.528], [8.863, 3.274, 5.362], [6.727, 7.056, 5.512], [1.797, 2.548, 8.349], [0.833, 6.896, 12.684], [5.557, 4.833, 12.774], [2.926, 7.921, 9.715], [3.029, 1.208, 6.435], [0.479, 9.384, 11.66], [7.492, 0.316, 15.072], [8.564, 2.033, 10.653], [6.533, 5.207, 14.005], [7.755, 9.486, 5.237], [6.931, 1.698, 5.013], [5.0, 4.621, 11.248], [6.364, 7.999, 14.725], [6.109, 5.636, 7.645], [7.339, 0.576, 7.374], [10.011, 2.684, 10.196], [2.779, 5.827, 8.251], [5.842, 5.8, 6.058], [6.678, 1.872, 8.14], [9.803, 2.257, 7.818], [6.895, 0.259, 5.815], [4.251, 8.87, 9.402], [2.21, 4.595, 13.112], [1.115, 5.422, 12.122], [10.271, 7.116, 8.03], [10.006, 3.238, 6.499], [8.94, 0.497, 11.044], [7.377, 1.569, 14.066], [5.298, 10.439, 5.817], [6.128, 5.106, 10.176], [8.304, 2.781, 13.489], [10.113, 4.796, 6.945], [2.876, 5.554, 6.651], [8.895, 7.682, 8.689], [7.318, 2.005, 9.601], [8.0, 2.831, 11.908], [0.039, 8.773, 14.25], [0.86, 8.473, 12.944], [1.824, 1.974, 12.413], [8.03, 8.326, 7.484], [3.836, 5.7, 10.85], [1.516, 6.285, 6.066], [7.024, 9.441, 14.358], [10.097, 10.015, 10.475], [4.183, 9.732, 7.983], [9.022, 0.043, 15.534], [0.881, 2.665, 5.85], [4.234, 6.1, 5.927], [9.36, 8.816, 9.717], [6.977, 6.78, 13.842], [4.321, 10.031, 10.512], [2.741, 6.297, 9.811], [3.01, 3.944, 6.458], [10.464, 6.344, 6.606], [6.355, 4.455, 5.243], [4.367, 0.51, 7.02], [10.476, 4.324, 12.436], [9.856, 2.364, 13.811], [6.338, 6.312, 9.122], [2.219, 2.569, 6.769], [7.271, 3.165, 5.657], [0.368, 1.987, 8.995], [5.461, 7.705, 9.285], [9.401, 7.14, 5.6], [5.075, 1.674, 7.923], [7.58, 4.77, 18.014], [9.164, 10.192, 24.559], [0.022, 4.876, 17.986], [0.396, 6.918, 21.311], [5.663, 8.729, 23.166], [9.041, 6.099, 20.917], [2.164, 0.952, 22.979], [2.164, 3.477, 23.167], [7.414, 0.986, 24.935], [5.553, 6.278, 20.735], [4.88, 9.944, 15.869], [1.255, 7.043, 16.452], [7.413, 7.61, 23.455], [3.912, 6.237, 24.927], [3.399, 10.312, 17.938], [6.097, 5.967, 17.213], [2.164, 10.194, 24.56], [3.915, 9.044, 24.987], [9.162, 0.946, 22.976], [5.508, 0.984, 20.81], [5.057, 5.248, 18.908], [5.624, 2.6, 19.469], [0.486, 10.19, 20.629], [7.394, 7.414, 21.299], [7.507, 3.494, 19.614], [3.914, 0.986, 24.93], [2.164, 8.727, 23.168], [2.444, 10.283, 15.418], [5.664, 6.203, 22.974], [2.237, 0.702, 20.846], [3.914, 2.362, 23.46], [9.164, 3.472, 23.171], [5.664, 4.946, 24.556], [7.411, 3.796, 24.985], [3.912, 7.613, 23.457], [9.303, 1.145, 17.202], [7.413, 9.044, 24.982], [2.033, 1.18, 16.96], [5.938, 10.481, 18.953], [0.415, 3.793, 24.985], [8.967, 6.391, 16.208], [5.665, 10.195, 24.559], [9.165, 8.723, 23.167], [0.411, 6.234, 24.935], [9.363, 0.778, 20.926], [6.868, 0.784, 16.545], [9.167, 6.196, 22.974], [2.301, 6.23, 20.939], [2.158, 6.201, 22.977], [3.914, 3.796, 24.985], [0.407, 2.19, 21.245], [0.474, 3.259, 19.331], [0.413, 7.607, 23.461], [4.546, 3.092, 11.081], [3.803, 3.666, 19.565], [3.931, 7.422, 21.337], [0.414, 9.043, 24.987], [7.413, 6.237, 24.927], [7.442, 2.02, 21.297], [2.163, 4.945, 24.558], [7.412, 2.359, 23.461], [8.72, 3.005, 16.469], [2.285, 1.969, 19.181], [0.414, 2.358, 23.459], [5.664, 3.478, 23.165], [4.033, 4.919, 21.11], [3.934, 10.244, 20.829], [6.245, 7.562, 19.005], [5.666, 0.952, 22.978], [9.164, 4.944, 24.559], [0.412, 0.984, 24.931], [1.833, 2.37, 15.126], [2.461, 8.883, 13.175], [7.124, 4.94, 20.896], [1.102, 3.094, 13.609], [8.433, 9.554, 18.014], [10.076, 8.518, 16.176], [4.069, 6.741, 16.822], [3.686, 9.647, 14.303], [6.563, 7.697, 16.293], [4.236, 2.003, 17.069], [7.806, 9.897, 20.679], [0.457, 10.381, 17.188], [7.862, 4.241, 14.05], [2.348, 7.004, 19.037], [5.882, 5.051, 15.49], [3.709, 1.287, 11.461], [9.009, 1.86, 19.18], [9.023, 7.411, 19.322], [1.835, 4.428, 20.166], [9.524, 4.701, 16.495], [0.455, 2.346, 17.484], [0.557, 0.428, 9.471], [9.417, 4.263, 20.232], [2.506, 6.234, 17.434], [3.875, 2.232, 21.284], [4.3, 0.497, 13.36], [4.782, 8.123, 14.232], [2.711, 4.455, 17.718], [7.697, 8.633, 19.358], [5.021, 0.43, 17.386]]}, "structure_after_r2SCAN": {"cell_angstrom": [10.5, 10.5, 30.0], "elements": "O Si O O O O O O O O O O O Si Si Si O O Si Si O O O O Si Si O Si Si O Si O Si O O O O Si O Si Si O O O Si O O O O O Si O O O O O O O Si O Si O Si O O Si Si Si Si O O O O Hf O O O Hf O O O Hf O O Hf O O Hf Hf O O Hf O O O O Hf O O O O Hf Hf O Hf O Hf Hf O Hf O O O Hf O O Hf O O Hf O O O Hf Hf O Hf O O O O Hf Hf O O Hf O O O O O Hf O O O O W O Yb O W O O O O O O O Yb O O O W O O O W O O O O W W", "tags": "10011000111011110011001000001110011011000111110101101001111000011100110012112122211122112221111112212122222121121222112122112111221221122111222111111111111111111111111111111", "positions_angstrom": [[0.222, 4.762, 15.04], [8.002, 7.991, 5.899], [7.133, 3.147, 7.27], [7.921, 6.629, 9.387], [1.315, 5.921, 10.486], [8.863, 3.274, 5.362], [6.727, 7.056, 5.512], [1.797, 2.548, 8.349], [0.689, 7.043, 12.716], [5.52, 5.042, 12.762], [2.941, 7.98, 9.695], [3.029, 1.208, 6.435], [0.52, 9.476, 11.574], [7.373, 0.658, 15.003], [8.564, 2.105, 10.631], [6.549, 5.517, 13.899], [7.755, 9.486, 5.237], [6.931, 1.698, 5.013], [4.973, 4.71, 11.257], [6.394, 8.327, 14.561], [6.109, 5.636, 7.645], [7.339, 0.576, 7.374], [10.025, 2.729, 10.184], [2.779, 5.827, 8.251], [5.842, 5.8, 6.058], [6.678, 1.872, 8.14], [9.803, 2.257, 7.818], [6.895, 0.259, 5.815], [4.279, 8.902, 9.405], [2.147, 4.777, 12.983], [1.009, 5.617, 12.057], [10.271, 7.116, 8.03], [10.006, 3.238, 6.499], [8.928, 0.564, 11.032], [7.32, 1.931, 14.031], [5.298, 10.439, 5.817], [6.096, 5.15, 10.179], [8.296, 3.061, 13.396], [10.113, 4.796, 6.945], [2.876, 5.554, 6.651], [8.895, 7.682, 8.689], [7.304, 2.026, 9.602], [7.998, 2.997, 11.826], [-0.13, 9.082, 14.118], [0.776, 8.624, 12.913], [1.79, 2.118, 12.324], [8.03, 8.326, 7.484], [3.765, 5.714, 10.822], [1.516, 6.285, 6.066], [6.93, 9.818, 14.217], [10.059, 10.063, 10.434], [4.183, 9.732, 7.983], [8.859, 0.38, 15.6], [0.881, 2.665, 5.85], [4.234, 6.1, 5.927], [9.336, 8.84, 9.709], [6.982, 7.09, 13.677], [4.361, 10.066, 10.522], [2.716, 6.369, 9.778], [3.01, 3.944, 6.458], [10.464, 6.344, 6.606], [6.355, 4.455, 5.243], [4.367, 0.51, 7.02], [10.398, 4.483, 12.324], [9.822, 2.567, 13.744], [6.34, 6.334, 9.11], [2.219, 2.569, 6.769], [7.271, 3.165, 5.657], [0.367, 2.012, 8.988], [5.474, 7.731, 9.284], [9.401, 7.14, 5.6], [5.075, 1.674, 7.923], [7.634, 5.298, 17.837], [9.134, 10.927, 24.413], [0.053, 5.325, 17.753], [0.374, 7.629, 21.152], [5.634, 9.463, 23.02], [9.03, 6.823, 20.742], [2.134, 1.686, 22.833], [2.135, 4.212, 23.021], [7.385, 1.72, 24.789], [5.5, 6.934, 20.599], [4.712, 10.004, 15.973], [1.311, 7.506, 16.258], [7.383, 8.345, 23.309], [3.882, 6.971, 24.781], [3.227, 10.752, 18.002], [6.134, 6.452, 17.078], [2.134, 10.928, 24.414], [3.885, 9.779, 24.841], [9.132, 1.681, 22.83], [5.534, 1.61, 20.695], [5.141, 5.798, 18.831], [5.619, 3.176, 19.325], [0.433, 10.931, 20.448], [7.336, 8.187, 21.168], [7.486, 4.181, 19.518], [3.884, 1.721, 24.784], [2.134, 9.462, 23.022], [2.342, 10.516, 15.409], [5.635, 6.938, 22.828], [2.223, 1.384, 20.732], [3.884, 3.096, 23.314], [9.134, 4.206, 23.025], [5.634, 5.68, 24.41], [7.381, 4.531, 24.84], [3.883, 8.347, 23.311], [9.296, 1.603, 17.165], [7.383, 9.779, 24.836], [1.981, 1.535, 16.858], [5.843, 10.938, 18.926], [0.385, 4.528, 24.84], [9.029, 6.784, 15.939], [5.635, 10.93, 24.413], [9.136, 9.458, 23.022], [0.381, 6.969, 24.79], [9.301, 1.468, 20.793], [6.591, 1.098, 16.388], [9.138, 6.93, 22.829], [2.269, 6.902, 20.786], [2.128, 6.935, 22.831], [3.885, 4.53, 24.839], [0.352, 2.885, 21.132], [0.47, 3.881, 19.21], [0.384, 8.341, 23.315], [4.561, 3.165, 11.145], [3.801, 4.28, 19.497], [3.896, 8.102, 21.198], [0.385, 9.778, 24.841], [7.384, 6.972, 24.781], [7.423, 2.801, 21.197], [2.134, 5.679, 24.413], [7.383, 3.094, 23.315], [8.695, 3.386, 16.343], [2.321, 2.64, 19.129], [0.384, 3.093, 23.314], [5.634, 4.213, 23.019], [3.992, 5.614, 20.99], [3.918, 10.955, 20.795], [6.13, 8.214, 18.903], [5.637, 1.687, 22.832], [9.134, 5.678, 24.413], [0.382, 1.718, 24.785], [1.79, 2.616, 15.046], [2.368, 8.973, 13.239], [7.148, 5.702, 20.749], [1.072, 3.279, 13.497], [8.344, 10.423, 18.2], [10.036, 8.926, 16.064], [4.145, 7.241, 16.675], [3.593, 9.797, 14.327], [6.716, 8.092, 16.135], [4.093, 2.248, 16.805], [7.597, 10.697, 20.744], [0.371, 10.787, 17.075], [7.885, 4.552, 13.92], [2.385, 7.586, 18.872], [5.948, 5.45, 15.418], [3.699, 1.359, 11.416], [8.97, 2.571, 19.089], [8.864, 8.156, 19.197], [1.811, 5.096, 20.03], [9.525, 5.084, 16.282], [0.473, 2.741, 17.484], [0.529, 0.452, 9.434], [9.426, 5.01, 20.059], [2.564, 6.755, 17.291], [3.883, 2.928, 21.186], [4.197, 0.653, 13.372], [4.799, 8.356, 14.16], [2.786, 4.983, 17.621], [7.487, 9.376, 19.396], [4.876, 0.716, 17.306]]}, "run_times": ["melt and quench of 2 cells with the learned potential PET-MAD, 64 runs (173 atoms): 2,274 to 6,916 s each on 4 vCPUs (AMD EPYC, Intel Xeon).", "r²SCAN relaxation in VASP, 128 runs (173 atoms): 1,358 to 14,206 s each on 16 vCPUs (AMD EPYC, Intel Xeon).", "HSE06 single point in VASP, 4 runs (173 atoms): 2,264 to 3,886 s each on 16 vCPUs (AMD EPYC, Intel Xeon)."]}